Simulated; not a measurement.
{"reaction": "BF3(thf) → BF3 + THF", "what": "Loss of thf from trifluoro(tetrahydrofuran)boron as a neutral molecule, in the gas", "ligands": {"thf": "tetrahydrofuran"}, "about": "Each species is calculated as one uncharged molecule in vacuum, in its lowest form found, whatever its form in a real solid, liquid or vapour. Molecules are chosen to fill series, and some have never been made.", "series": ["Loss of thf from MF3(thf) as a neutral molecule, in the gas", "Loss of L from BF3L as a neutral molecule, in the gas", "Loss of thf from B(thf)Z3 as a neutral molecule, in the gas"], "method": {"program": "The DFT code, in Gaussian basis sets, with all electrons and scalar relativity (X2C).", "structures": "Shapes, conformers and spins were searched with the learned potential OrbMol-v2. The lowest few of each spin were then relaxed in PBE0-D3(BJ), which also gave the harmonic vibrations. That used x2c-TZVPPall on C and H, and the energies' basis on other atoms.", "energies": "Single points on those structures, each with a search for lower electronic states, in x2c-TZVPPall (quadruple zeta from K on) with added diffuse functions, and with no counterpoise correction. Open shells are unrestricted, and so is a singlet where that lowers it. Each species has the spin that is lowest in ωB97M-V, which is the main method. ωB97M(2) is a double hybrid.", "CCSD(T)": "On restricted Hartree–Fock orbitals, in x2c-TZVPPall, plus MP2's change on going to x2c-QZVPPall with added diffuse functions. Hf to Hg instead have cc-pwCVTZ-PP and cc-pwCVQZ-PP, with core potentials. The valence is correlated, with any shells just under it, and the rest is frozen. It isn't extrapolated to a complete basis.", "thermal_terms": "An ideal gas at 1 bar, of rigid rotors with PBE0-D3(BJ)'s unscaled harmonic vibrations. The entropy of modes under about 100 cm⁻¹ is damped by Grimme's formula. Only one conformer counts, so entropies and free energies of floppy molecules are rough. All the methods share these terms, and the spin–orbit shift.", "charges_and_bond_orders": "Intrinsic charges and spin populations come from the DFT code's own form of intrinsic atomic orbitals, and bond orders are Wiberg–Mayer indices in similar orbitals.", "spin_orbit_coupling": "Only degenerate radicals' first-order lowering is counted, from their PBE0 orbitals, or for a free atom from the DFT code's built-in PBE atom."}, "check_against_measurements": "On 25 measured binding enthalpies of neutral ligands (mostly CO on transition metals, and amines and ethers on group 13), ωB97M-V is off by a mean of 13 kJ/mol (12%), and misses the marks that were set beforehand. Its changes between like molecules are 52% off, and 23 of the 27 clear ones have the right sign. The other methods' mean errors are PBE0-D3(BJ) 14% (a miss), r²SCAN-D4 17% (a miss), ωB97M(2) 27% (a miss), CCSD(T) 9.9% on 18. CCSD(T)'s leaves out 2 cases with a free Cu atom or opposed spins, withheld by a rule made after this check showed that such values can be far off.", "check_of_the_search": "Of 139 random reactions that were searched again, with 2.5 times the effort and other random starts, 0 of 263 species and 2 of 32 saddles came out over 4 kJ/mol lower. The largest fall in a barrier was 41 kJ/mol (13%). The reaction enthalpies moved by a mean of 0.1 kJ/mol (0.04%). That leaves out 1 whose repeat hadn't ended.", "products_less_reactants": {"enthalpy_at_298_K_kJ_per_mol": {"ωB97M-V": 72.4, "PBE0-D3(BJ)": 65.7, "r²SCAN-D4": 72.6, "ωB97M(2)": 70.9, "CCSD(T)": 71.4}, "agreement": "The 5 values agree on its sign. They span 7 kJ/mol, or 10% of ωB97M-V's.", "its_parts_kJ_per_mol": {"ωB97M-V electronic energy": 79.1, "spin–orbit shift": 0.0, "PBE0-D3(BJ) zero-point energy": -8.2, "heating to 298 K": 1.4}, "PBE0-D3(BJ)_entropy_at_298_K_J_per_mol_K": 164, "ωB97M-V_Gibbs_energy_at_1_bar_kJ_per_mol": {"298 K": 24, "500 K": -10, "700 K": -42}, "D3(BJ)_dispersion's_part_of_PBE0's_value_kJ_per_mol": 9.7}, "the_broken_bond_in_PBE0-D3(BJ)": {"ligand": "thf", "distances_Å": {"B–O": 1.64}, "bond_order": 0.52, "relaxed_force_constant_N_per_m": 107, "ligand's_intrinsic_charge_e": 0.35, "ligand's_Bader_charge_e": 0.08, "electronic_energy_to_part_the_unrelaxed_fragments_kJ_per_mol": 165, "their_relaxation_afterwards_kJ_per_mol": {"the rest": -87, "the ligand": -6}}, "ceilings_on_the_rate": {"method": "A rough ceiling, as no path was searched: the equilibrium constant, times the rate at which the two products would rejoin if every collision of hard spheres 5 Å across did so, and at most kT/h. A barrier to rejoining, a change of spin or the need to line up makes the real rate lower, perhaps by powers of ten. It's the forward rate alone, in the high-pressure limit, so a small molecule at a reactor's pressure can be far slower, and a surface far faster. The rates aren't checked against measurements, and an error of 10 kJ/mol changes one 8-fold at 300 °C. The methods share their entropies, whose error can be tenfold too, and isn't in the spread.", "200 °C": {"log10_of_the_rate_per_s": {"ωB97M-V": 10.4, "PBE0-D3(BJ)": 11.2, "r²SCAN-D4": 10.4, "ωB97M(2)": 10.6, "CCSD(T)": 10.5}, "spread_across_methods_in_powers_of_ten": 0.8, "in_ωB97M-V": {"set_by": "the products' parting", "ΔH_kJ_per_mol": 70, "log10_of_the_prefactor_of_exp(−ΔH/RT)_per_s": 18.1}}, "300 °C": {"log10_of_the_rate_per_s": {"ωB97M-V": 11.8, "PBE0-D3(BJ)": 12.4, "r²SCAN-D4": 11.7, "ωB97M(2)": 11.9, "CCSD(T)": 11.9}, "spread_across_methods_in_powers_of_ten": 0.6, "in_ωB97M-V": {"set_by": "the products' parting", "ΔH_kJ_per_mol": 68, "log10_of_the_prefactor_of_exp(−ΔH/RT)_per_s": 18.0}}, "400 °C": {"log10_of_the_rate_per_s": {"ωB97M-V": 12.7, "PBE0-D3(BJ)": 13.1, "r²SCAN-D4": 12.7, "ωB97M(2)": 12.8, "CCSD(T)": 12.8}, "spread_across_methods_in_powers_of_ten": 0.5, "at the cap that kT/h sets": ["PBE0-D3(BJ)"], "in_ωB97M-V": {"set_by": "the products' parting", "ΔH_kJ_per_mol": 67, "log10_of_the_prefactor_of_exp(−ΔH/RT)_per_s": 17.8}}}, "species": [{"species": "BF3(thf)", "name": "trifluoro(tetrahydrofuran)boron", "formula": "C4H8BF3O", "spin": "singlet", "starts_relaxed": {"by the learned potential": 32, "by DFT, until clearly higher": 3}, "in_PBE0-D3(BJ)": {"bonds_to_the_centre": [{"ligand": "F", "count": 1, "distances_Å": {"B–F": 1.369}, "bond_order": 0.83, "relaxed_force_constant_N_per_m": 483, "ligand's_intrinsic_charge_e": -0.43}, {"ligand": "F", "count": 2, "distances_Å": {"B–F": 1.357}, "bond_order": 0.85, "relaxed_force_constant_N_per_m": 526, "ligand's_intrinsic_charge_e": -0.42}, {"ligand": "thf", "count": 1, "distances_Å": {"B–O": 1.64}, "bond_order": 0.52, "relaxed_force_constant_N_per_m": 107, "ligand's_intrinsic_charge_e": 0.35}], "angles_degrees": {"F–B–F": [114, 116], "F–B–O": [103, 104]}, "centre's_charge_e": {"intrinsic": 0.92, "Bader": 2.47}, "dipole_moment_D": 6.5, "highest_filled_level_eV": -9.28, "orbital_gap_eV": 8.8, "zero_point_energy_kJ_per_mol": 348.4, "entropy_at_298_K_J_per_mol_K": 388, "strongest_harmonic_infrared_bands_[cm⁻¹,km/mol]": [[629, 199], [710, 86], [825, 295], [1237, 311], [1293, 328]], "atoms_Å": "B 0.000 0.000 0.000; F -0.267 0.523 1.236; F 0.445 0.912 -0.902; F 0.668 -1.182 0.029; C -3.665 0.239 -0.042; C -3.596 -1.281 -0.118; C -2.121 -1.544 0.077; O -1.473 -0.422 -0.585; C -2.423 0.663 -0.794; H -4.569 0.652 -0.486; H -3.608 0.571 0.997; H -3.923 -1.635 -1.098; H -4.197 -1.778 0.642; H -1.745 -2.450 -0.390; H -1.832 -1.522 1.128; H -2.582 0.733 -1.870; H -1.963 1.578 -0.431"}}, {"species": "BF3", "name": "boron trifluoride", "formula": "BF3", "spin": "singlet", "starts_relaxed": {"by the learned potential": 16, "by DFT, until clearly higher": 3}, "in_PBE0-D3(BJ)": {"bonds_to_the_centre": [{"ligand": "F", "count": 3, "distances_Å": {"B–F": 1.311}, "bond_order": 0.97, "relaxed_force_constant_N_per_m": 722, "ligand's_intrinsic_charge_e": -0.36}], "angles_degrees": {"F–B–F": [120]}, "centre's_charge_e": {"intrinsic": 1.07, "Bader": 2.48}, "dipole_moment_D": 0.0, "highest_filled_level_eV": -12.24, "orbital_gap_eV": 11.96, "zero_point_energy_kJ_per_mol": 32.9, "entropy_at_298_K_J_per_mol_K": 255, "strongest_harmonic_infrared_bands_[cm⁻¹,km/mol]": [[474, 25], [690, 97], [1481, 890]], "atoms_Å": "B 0.000 0.000 0.000; F -0.401 -1.175 -0.421; F -0.479 1.091 -0.547; F 0.880 0.084 0.968"}}, {"species": "THF", "name": "tetrahydrofuran", "formula": "C4H8O", "smiles": "C1CCOC1", "spin": "singlet"}], "run_times": ["search over shapes, conformers and spins, with the learned potential OrbMol-v2, 3 runs (4 to 17 atoms): 10 to 51 s each on 4 vCPUs (AMD EPYC).", "PBE0-D3(BJ) relaxations and vibrations, in the DFT code (17 atoms): 167 s on 8 vCPUs (AMD EPYC).", "single points in four functionals, with PBE0's charges and bond orders, in the DFT code (17 atoms): 91 s on 8 vCPUs (AMD EPYC).", "PBE0-D3(BJ) relaxations and vibrations, in the DFT code, 2 runs (4 to 13 atoms): 16 to 22 s each on 4 vCPUs (AMD EPYC).", "single points in four functionals, with PBE0's charges and bond orders, in the DFT code, 2 runs (4 to 13 atoms): 11 to 46 s each on 4 vCPUs (AMD EPYC).", "CCSD(T) in a triple-zeta basis, and MP2 in a quadruple-zeta one, in the DFT code, 2 runs (13 to 17 atoms): 18 to 378 s each on 16 vCPUs (AMD EPYC).", "CCSD(T) in a triple-zeta basis, and MP2 in a quadruple-zeta one, in the DFT code (4 atoms): 6 s on 4 vCPUs (AMD EPYC).", "PBE0-D3(BJ) single points of the two unrelaxed fragments, in the DFT code (13 atoms): 9 s on 4 vCPUs (AMD EPYC)."]}